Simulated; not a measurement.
{"series": "The I2 stacking fault on (0 0 0 1) in wurtzite Al(1−x)B(x)N", "what_changes": "the composition", "about": "These values are gathered from the members' own records, and the series may have further members that aren't given here. A pair of members is compared in the methods that have both. The methods disagree on it if two put it in opposite orders, each by more than any stated margin, and it's otherwise too close to tell if one is within that margin. Signs are counted likewise. A percentage is null where the mean size is within the margin. Agreement between methods doesn't show that they're right.", "quantities": [{"quantity": "the fault's energy, in mJ/m²", "methods_and_checks": ["r²SCAN relaxed a member in the DFT code, with plane waves and PAW, and any other functional is a single point on that structure, scaled to its own volume but for HSE06 and TASK. The changes from the pure host missed their check against six measured alloys, of Cu, Ag, Ni and Ge. All fell, as measured, but five fell too far, and the median error was 91% (19 mJ/m²). In Cu that can take the energy below zero, where the measured ones stay positive. The one semiconductor was GeSi, whose measured change is within its own error. Real alloys needn't be random."], "members": [{"member": "x = 0", "r2SCAN": 206.0, "HSE06": 226.0, "PBEsol": 190.0}, {"member": "x = 0.083", "note": "Its 3 quasirandom cells span 18.7 mJ/m².", "r2SCAN": 199.0, "HSE06": 220.0, "PBEsol": 187.0}, {"member": "x = 0.167", "note": "Its 3 quasirandom cells span 22.3 mJ/m².", "r2SCAN": 192.0, "HSE06": 213.0, "PBEsol": 183.0}], "agreement": {"margin": 3.0, "all methods": {"on_each_member's_sign": {"agree": 3, "disagree": 0}, "on_each_pair's_order": {"agree": 2, "disagree": 0, "too_close_to_tell": 1}}, "HSE06 against r2SCAN": {"on_each_member's_sign": {"agree": 3, "disagree": 0}, "on_each_pair's_order": {"agree": 3, "disagree": 0}, "mean_difference": 20.7, "mean_absolute_difference_as_percent_of_the_mean_size": 10.4, "mean_absolute_difference_in_changes_between_members_as_percent_of_their_mean_size": 7.1}, "PBEsol against r2SCAN": {"on_each_member's_sign": {"agree": 3, "disagree": 0}, "on_each_pair's_order": {"agree": 2, "disagree": 0, "too_close_to_tell": 1}, "mean_difference": -12.3, "mean_absolute_difference_as_percent_of_the_mean_size": 6.2, "mean_absolute_difference_in_changes_between_members_as_percent_of_their_mean_size": 50.0}}}]}